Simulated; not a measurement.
{"formula": "Mg10Si3O14F4", "space_group": "Pnnm", "property": "relaxed structure and formation energy", "method": {"name": "r²SCAN", "program": "dft", "known_error": "On oxides and halides in our tests, it missed measured formation enthalpies by 0.07 eV per atom and volumes by 1% on average. Its competing phases and elements may have used any of our builds. Put on one zero, their energies agreed within 0.13 meV per atom in nine of ten, but about one magnetic run in fifty ended in another state."}, "notes": ["A learned potential took the relaxation's first steps, and DFT finished it. No distortion of lower symmetry was looked for, except any that an order of spins or orbitals brings, so the crystal may be unstable against one.", "The hull is built from a list of measured and predicted phases of these elements, in the same method. Most of those were relaxed by a learned potential and then loosely by DFT, which in a few left the potential's cell as it was.", "A label such as Mg1 counts that element's sites, in the structure's order.", "The measured crystal that matches it was made under high pressure, and may be only metastable at normal pressure.", "Our list of phases has no other structure of this formula, so none was compared.", "The gap in r²SCAN is typically 20 to 30% too narrow, by our tests."], "structure": {"cell": {"a": 5.031, "b": 13.944, "c": 8.629}, "sites": [["Mg", "4e", 0, 0, 0.3464], ["Mg", "4f", 0, 0.5, 0.3166], ["Mg", "4g", 0.3356, 0.1707, 0], ["Mg", "8h", 0.1519, 0.8244, 0.1797], ["Si", "2a", 0, 0, 0], ["Si", "4g", 0.0087, 0.3757, 0], ["O", "4g", 0.0074, 0.2563, 0], ["O", "4g", 0.2873, 0.5796, 0], ["O", "4g", 0.3076, 0.9192, 0], ["O", "8h", 0.1461, 0.0732, 0.1458], ["O", "8h", 0.1711, 0.4097, 0.1585], ["F", "8h", 0.0073, 0.2575, 0.3352]], "relaxed_in": "r²SCAN", "before_relaxation": {"source": "a measured one from the Crystallography Open Database", "space_group": "Pnnm", "cell": {"a": 5.05, "b": 13.969, "c": 8.64}, "sites": [["Mg", "4e", 0, 0, 0.3454], ["Mg", "4f", 0, 0.5, 0.318], ["Mg", "4g", 0.3343, 0.1711, 0], ["Mg", "8h", 0.1543, 0.8241, 0.1795], ["Si", "2a", 0, 0, 0], ["Si", "4g", 0.0108, 0.3758, 0], ["O", "4g", 0.0086, 0.2561, 0], ["O", "4g", 0.2887, 0.5804, 0], ["O", "4g", 0.3083, 0.9203, 0], ["O", "8h", 0.1459, 0.0732, 0.1453], ["O", "8h", 0.1703, 0.4101, 0.158], ["F", "8h", 0.0101, 0.2561, 0.3367]]}}, "values": {"formation_energy_eV_per_atom": -3.187, "energy_above_hull_meV_per_atom": 36, "cohesive_energy_eV_per_atom": 5.59, "band_gap_eV": 5.9, "gap_is_direct": false, "least_direct_gap_eV": 5.92, "density_g_per_cm3": 3.44, "volume_Å3_per_atom": 9.76, "magnetic_order": "none", "dimensions_of_bonding": 3, "is_polar": false, "nearest_neighbours_Å": {"Si–O": 1.61, "Mg–F": 1.94, "Mg–O": 2.03}, "neighbours": {"Mg1 and Mg2": "6 O at 2.03 to 2.17 Å [MgO₆ octahedron, angles 72 to 99°]", "Mg3 and Mg4": "2 F at 1.94 to 1.96 Å and 4 O at 2.04 to 2.19 Å [MgF₂O₄ octahedron, angles 74 to 102°]", "Si1": "6 O (4 at 1.78 and 2 at 1.91 Å) [SiO₆ octahedron]", "Si2": "4 O (1 at 1.61 and 3 at 1.66 Å) [SiO₄ tetrahedron]", "O1 and O5": "1 Si at 1.66 Å and 3 Mg at 2.04 to 2.08 Å", "O2": "1 Si at 1.61 Å and 2 Mg at 2.03 Å", "O3": "1 Si at 1.91 Å and 5 Mg (2 at 2.17, 2 at 2.18 and 1 at 2.19 Å)", "O4": "1 Si at 1.78 Å and 4 Mg (2 at 2.08, 1 at 2.09 and 1 at 2.14 Å)", "F": "3 Mg (2 at 1.94 and 1 at 1.96 Å)"}, "shortest_distances_of_other_pairs_Å": {"Mg–Mg": 2.65, "Mg–Si": 2.92, "Si–Si": 3.47}, "lowest_mixture_of_other_formulas": [{"formula": "Mg5Si2O8F2", "space_group": "P2_1/c", "share_of_atoms": 0.548, "formation_energy_eV_per_atom": -3.224, "structure_is_from": "the Materials Project"}, {"formula": "Mg3SiO4F2", "space_group": "Pnma", "share_of_atoms": 0.323, "formation_energy_eV_per_atom": -3.321, "structure_is_from": "the Materials Project"}, {"formula": "MgO", "space_group": "Fm-3m", "share_of_atoms": 0.129, "formation_energy_eV_per_atom": -2.973, "structure_is_from": "the Materials Project"}], "energy_above_that_mixture_meV_per_atom": 36}, "measured": ["Measured at an unlisted temperature: a = 5.050 Å, b = 13.969 Å and c = 8.640 Å (Hazen et al., American Mineralogist 82, 647, 1997; COD 9001847). That crystal was made under high pressure. The relaxed volume is 0.7% smaller. In the measured cell, the relaxed fractional coordinates put every atom within 0.03 Å of its measured place.", "Measured: volume 9.83 Å³/atom (diffraction)."], "notes_on_the_results": {"notes": ["Through its 4 to 6 O and 0 to 2 F, each Mg shares edges with 5 to 7 Mg and 1 to 2 Si, and corners with 2 to 5 Mg (Mg–O/F–Mg 127 to 173°) and 2 to 4 Si. Through its 6 O, Si1 shares edges with 12 Mg, and corners with 2 Mg. Through its 4 O, Si2 shares corners with 11 Mg.", "The formation energy is relative to hcp Mg, diamond Si, O₂ molecules and F₂ molecules.", "The relaxed crystal is itself among the listed phases, one from the Materials Project, and the Materials Project or the COD lists a sample in its space group.", "No moments survive from a start with parallel spins.", "The band gap is indirect, from a point near k = (0.21, 0.11, 0.47) to Γ. The least direct gap lies at Γ. Here k is in the reciprocal axes of the conventional cell."]}, "run_times": {"relaxation_and_ground_state": ["The learned potential PET-MAD, first guess at the structure, which DFT may not use (62 atoms): 13 s on 4 vCPUs (Intel Xeon).", "r²SCAN single point, 2 runs (62 atoms): 21 s (16 k-points, spin-polarised) and 23 s (60 k-points) on 16 vCPUs (AMD EPYC).", "r²SCAN relaxation (62 atoms, 16 k-points, 5 steps): 19 s on 16 vCPUs (AMD EPYC).", "r²SCAN single point with band energies, 2 runs (62 atoms, 16 k-points): 21 s (bands at 25 k-points) and 46 s (bands at 79 k-points) on 16 vCPUs (AMD EPYC).", "Together these used 36 vCPU-minutes."]}}